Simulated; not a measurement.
{"material": "amorphous SiO₂/largely crystalline HfO₂ with an oxide layer of 50% Nd and 50% P", "family": "dipole layers between amorphous silica and largely crystalline hafnia", "design": {"dopant": "Nd", "codopant": "P", "share": 50}, "added_cations_1e14_per_cm2": {"Nd": 3.63, "P": 3.63}, "method": "Learned potentials made this structure. NEP89 quenched the two films, and PET-MAD relaxed them, and then, with every mass set to 25 u, melted the middle of the stack at 5000 K, held it at 3200 K for 4.5 ps, cooled it to 1400 K in 9 ps and then to 100 K, and relaxed it. r²SCAN in our DFT code at 500 eV (PAW, Γ point, dipole correction) then relaxed it for up to 12 steps, towards 0.12 eV/Å. Atoms tagged 0 stayed where the potentials put them, and those tagged 2 moved as one body. The undoped stacks' and crystalline oxides' values were calculated beforehand in our DFT code, with the same PAW files. A threshold shift is the vacuum step of a blank, which is the same stack with a layer of HfO₂, less this stack's. The learned potential is poor for open 4f shells, so it melted La in place of Nd, and only the DFT relaxation tells the two apart. There Nd is trivalent, with its 4f electrons held in the core, so their levels are left out of the gap. In trials with P alone, no chain of bonds joined the silica to the hafnia in 3 of 16 cells. The shift of such a cell is that of two separate faces with the oxide between them, and not of a bonded gate stack.", "check_against_measurements": "This method missed its check: for six elements, differences between mean shifts were 0.32 V off, where 0.25 was allowed and predicting no change gives 0.44. That supports a large change's direction, and not its size. The other quantities are unchecked. No measured shift was compared for Nd. No measured shift was compared for P.", "limits": "There is no silicon channel, gate metal or fixed charge, and the layer was put at the interface by hand. The potentials have no explicit long-range electrostatics. PET-MAD's energies favour large dipoles more than r²SCAN's do, so it probably exaggerates differences between layers. The slab's free faces can set its gap. The melt's height is fixed by an assumed volume for each oxide, which the added thickness mostly repeats.", "note": "This is one small glass. Its step scatters from glass to glass by 0.6 to 1.2 V, depending on the layer, so only the mean of many is a prediction. A state's shares are as our DFT code divides it among the atoms, and another division would give other shares.", "caution": "Some of these results are doubtful; see the notes after them.", "zero_of_the_shifts": "The blank only adds HfO₂ to HfO₂, which should shift nothing, yet its vacuum step lies 0.26 ± 0.05 V from that of the stack with no layer, for an unknown cause. So the zero of these shifts is unsure by about that much, and those from the blank were mostly more negative than the measured ones.", "threshold_shift_of_all_cells_V": {"mean": -0.519, "standard_error": 0.081, "cells": 128, "mean_from_the_stack_with_no_layer": -0.254}, "r2SCAN": {"vacuum_step_hafnia_less_silica_eV": -0.687, "slab_gap_eV": 4.382, "highest_filled_state_shares": {"Si": 0.0, "O": 0.94, "Hf": 0.06, "P": 0.0, "Nd": 0.0}, "lowest_empty_state_shares": {"Si": 0.0, "O": 0.4, "Hf": 0.6, "P": 0.0, "Nd": 0.0}, "threshold_shift_V": -1.225, "largest_force_left_eV_per_angstrom": 0.105, "dopants": {"Nd": {"effective_coordination_number": 5.76, "oxygen_bond_angstrom": 2.425, "share_of_its_oxygens_on_Si": 0.2, "share_of_its_oxygens_on_Hf": 0.5}, "P": {"effective_coordination_number": 3.89, "oxygen_bond_angstrom": 1.536, "share_of_its_oxygens_on_Si": 0.19, "share_of_its_oxygens_on_Hf": 0.38}}, "Si_O_Si_bridges": 45, "oxygens_on_one_Si": 6, "O_O_bonds": 0}, "structure_from_the_learned_potentials": {"cell_angstrom": [10.5, 10.5, 30.0], "elements": "Si Si O O O O Si Si O Si Si Si O O Si O O O O O Si Si Si O Si Si O O Si Si O Si O O O O O Si Si O O O O O O O O O O O Si O Si O O O Si O O O Si O O O O O O O O Si Si O O O O O O O O Hf Hf O Hf Hf O O Hf O O Hf Hf O O O Hf O O O O O O O Hf O O Hf Hf Hf Hf O O Hf Hf O O O Hf Hf O O O O O O Hf O O Hf Hf O O O O Hf O O Hf O O O Hf O Hf O O P O O O O O O O O P O O O Nd Nd O O O O Nd Nd P P", "tags": "010100010111011111010101011000001110111100011011101101011010000110011010122222112222222112211212121211111112222112212221112122121212211111221111111111111111111111111111", "positions_angstrom": [[0.085, 1.847, 6.305], [1.078, 8.174, 9.339], [5.733, 1.923, 8.968], [0.923, 2.856, 13.049], [9.48, 2.924, 5.674], [9.494, 8.159, 6.245], [8.336, 3.964, 6.301], [9.744, 6.947, 13.681], [6.788, 7.422, 6.015], [2.399, 1.938, 12.942], [6.929, 2.013, 10.096], [2.294, 9.422, 11.994], [6.843, 3.628, 5.726], [3.818, 5.697, 11.287], [4.5, 7.195, 11.322], [2.752, 1.406, 14.38], [5.837, 6.919, 12.241], [9.768, 8.036, 12.477], [8.656, 5.58, 6.196], [7.245, 9.24, 12.59], [0.212, 9.227, 6.596], [0.474, 4.316, 12.422], [4.4, 2.756, 8.573], [9.344, 4.02, 12.189], [8.275, 7.118, 6.677], [8.844, 7.224, 9.704], [1.411, 9.009, 10.69], [4.267, 8.167, 5.234], [3.259, 9.254, 5.984], [3.869, 7.798, 8.352], [1.657, 8.867, 5.873], [5.261, 3.991, 5.987], [6.8, 3.376, 15.647], [8.32, 5.969, 10.604], [8.134, 6.697, 13.841], [4.216, 2.88, 5.362], [3.598, 8.418, 11.984], [7.413, 0.383, 12.665], [6.469, 6.883, 13.762], [3.561, 3.526, 9.721], [1.594, 2.156, 5.756], [10.28, 0.24, 6.109], [2.362, 7.375, 8.78], [4.729, 7.717, 9.771], [1.52, 9.059, 13.39], [8.092, 7.309, 8.297], [8.361, 1.579, 9.432], [2.395, 0.557, 11.979], [7.191, 3.578, 10.536], [3.715, 9.208, 7.554], [8.562, 4.39, 10.787], [8.523, 8.669, 10.352], [5.203, 6.975, 5.913], [5.72, 8.0, 14.636], [8.313, 3.641, 7.881], [9.036, 0.213, 12.152], [8.736, 9.111, 11.879], [0.012, 2.103, 7.907], [10.445, 7.046, 9.596], [4.516, 6.73, 7.353], [3.172, 1.799, 6.033], [5.078, 5.465, 5.287], [3.427, 1.845, 7.644], [1.504, 4.646, 11.233], [9.782, 3.828, 9.85], [3.462, 0.288, 5.477], [4.916, 3.97, 7.599], [7.784, 8.205, 18.88], [6.628, 1.138, 11.438], [9.313, 2.744, 8.775], [3.102, 4.248, 11.099], [0.502, 9.185, 8.215], [0.476, 5.932, 20.699], [4.305, 4.288, 22.954], [1.829, 2.533, 24.711], [4.638, 6.038, 24.765], [9.887, 2.531, 24.766], [1.829, 6.036, 24.712], [8.198, 9.53, 21.047], [9.348, 2.398, 19.317], [3.195, 9.535, 23.238], [7.078, 9.537, 24.71], [5.783, 7.784, 24.34], [0.531, 4.28, 24.341], [4.305, 0.786, 22.954], [1.777, 7.786, 22.753], [0.53, 7.782, 24.34], [7.355, 1.007, 14.125], [2.752, 7.804, 19.073], [0.533, 0.781, 24.341], [8.446, 9.534, 23.238], [0.037, 8.01, 19.021], [5.655, 2.541, 20.752], [9.557, 0.782, 22.953], [4.128, 9.477, 19.43], [7.028, 7.782, 22.753], [7.981, 0.827, 19.071], [1.829, 9.533, 24.711], [2.905, 9.618, 21.03], [7.079, 6.037, 24.713], [5.396, 0.647, 19.084], [5.619, 9.575, 20.966], [4.164, 2.562, 19.346], [4.615, 2.4, 17.393], [8.204, 2.501, 21.103], [1.306, 7.768, 20.527], [1.559, 4.329, 20.668], [3.194, 6.037, 23.238], [5.78, 0.784, 24.341], [4.637, 9.534, 24.765], [7.075, 2.533, 24.71], [4.467, 8.076, 16.192], [6.936, 4.185, 20.636], [9.888, 6.032, 24.763], [1.778, 4.284, 22.755], [9.356, 4.537, 16.099], [8.444, 2.531, 23.239], [8.445, 6.032, 23.238], [4.635, 2.538, 24.766], [4.635, 6.408, 17.205], [7.926, 3.887, 18.927], [1.141, 9.801, 15.775], [9.555, 4.28, 22.954], [2.918, 2.53, 21.118], [3.195, 2.537, 23.238], [7.027, 0.784, 22.754], [0.369, 2.646, 20.694], [5.78, 4.286, 24.342], [1.509, 0.837, 20.624], [7.025, 4.286, 22.755], [2.854, 0.928, 19.091], [1.778, 0.787, 22.753], [9.556, 7.783, 22.951], [6.852, 7.918, 20.689], [5.46, 4.748, 19.349], [2.853, 4.236, 19.055], [6.72, 0.761, 20.669], [0.101, 3.785, 18.284], [4.306, 7.786, 22.952], [9.887, 9.532, 24.765], [9.516, 9.596, 19.325], [3.067, 5.965, 21.073], [3.88, 6.077, 19.16], [7.666, 6.06, 21.032], [5.223, 7.582, 19.589], [1.368, 8.626, 14.889], [3.885, 9.652, 17.251], [8.787, 9.522, 17.141], [0.73, 2.869, 15.981], [9.065, 2.281, 17.053], [0.202, 5.643, 13.364], [6.012, 5.511, 14.623], [7.855, 7.126, 16.635], [4.581, 3.443, 14.424], [5.961, 3.913, 14.378], [3.313, 3.047, 12.169], [6.331, 9.084, 17.014], [6.937, 3.679, 13.233], [8.84, 2.793, 14.326], [6.522, 1.108, 17.022], [0.136, 0.774, 18.974], [0.094, 7.685, 14.892], [0.373, 9.629, 20.921], [2.632, 7.833, 15.252], [2.454, 1.194, 16.566], [6.851, 5.136, 17.232], [10.13, 3.451, 16.862], [7.717, 8.46, 17.319]]}, "structure_after_r2SCAN": {"cell_angstrom": [10.5, 10.5, 30.0], "elements": "Si Si O O O O Si Si O Si Si Si O O Si O O O O O Si Si Si O Si Si O O Si Si O Si O O O O O Si Si O O O O O O O O O O O Si O Si O O O Si O O O Si O O O O O O O O Si Si O O O O O O O O Hf Hf O Hf Hf O O Hf O O Hf Hf O O O Hf O O O O O O O Hf O O Hf Hf Hf Hf O O Hf Hf O O O Hf Hf O O O O O O Hf O O Hf Hf O O O O Hf O O Hf O O O Hf O Hf O O P O O O O O O O O P O O O Nd Nd O O O O Nd Nd P P", "tags": "010100010111011111010101011000001110111100011011101101011010000110011010122222112222222112211212121211111112222112212221112122121212211111221111111111111111111111111111", "positions_angstrom": [[0.085, 1.847, 6.305], [1.08, 8.182, 9.341], [5.733, 1.923, 8.968], [0.947, 2.892, 13.073], [9.48, 2.924, 5.674], [9.494, 8.159, 6.245], [8.336, 3.964, 6.301], [9.718, 7.021, 13.672], [6.788, 7.422, 6.015], [2.423, 1.989, 12.943], [6.928, 2.01, 10.094], [2.273, 9.486, 11.968], [6.843, 3.628, 5.726], [3.807, 5.738, 11.254], [4.47, 7.242, 11.315], [2.849, 1.486, 14.374], [5.806, 6.998, 12.234], [9.775, 8.058, 12.421], [8.656, 5.58, 6.196], [7.259, 9.273, 12.624], [0.212, 9.227, 6.596], [0.47, 4.344, 12.466], [4.4, 2.756, 8.573], [9.33, 4.018, 12.226], [8.275, 7.118, 6.677], [8.832, 7.229, 9.715], [1.405, 9.061, 10.66], [4.267, 8.167, 5.234], [3.259, 9.254, 5.984], [3.869, 7.798, 8.352], [1.657, 8.867, 5.873], [5.261, 3.991, 5.987], [6.573, 3.57, 15.666], [8.324, 5.962, 10.606], [8.098, 6.856, 13.832], [4.216, 2.88, 5.362], [3.558, 8.459, 11.975], [7.422, 0.423, 12.661], [6.441, 7.098, 13.748], [3.555, 3.556, 9.701], [1.594, 2.156, 5.756], [10.28, 0.24, 6.109], [2.362, 7.375, 8.78], [4.72, 7.761, 9.765], [1.438, 9.166, 13.335], [8.092, 7.309, 8.297], [8.354, 1.578, 9.415], [2.408, 0.613, 11.968], [7.197, 3.563, 10.564], [3.715, 9.208, 7.554], [8.563, 4.385, 10.812], [8.468, 8.671, 10.348], [5.203, 6.975, 5.913], [5.64, 8.23, 14.556], [8.313, 3.641, 7.881], [9.024, 0.243, 12.11], [8.73, 9.141, 11.861], [0.012, 2.103, 7.907], [10.437, 7.068, 9.611], [4.516, 6.73, 7.353], [3.172, 1.799, 6.033], [5.078, 5.465, 5.287], [3.427, 1.845, 7.644], [1.491, 4.684, 11.265], [9.776, 3.813, 9.87], [3.462, 0.288, 5.477], [4.916, 3.97, 7.599], [7.517, 8.658, 18.798], [6.612, 1.13, 11.422], [9.313, 2.744, 8.775], [3.091, 4.282, 11.085], [0.502, 9.185, 8.215], [0.25, 6.324, 20.628], [4.034, 4.699, 22.874], [1.558, 2.943, 24.631], [4.366, 6.448, 24.685], [9.616, 2.941, 24.686], [1.558, 6.446, 24.632], [7.942, 9.947, 20.972], [9.108, 2.8, 19.227], [2.924, 9.945, 23.158], [6.806, 9.947, 24.63], [5.512, 8.194, 24.26], [0.26, 4.691, 24.261], [4.034, 1.196, 22.874], [1.506, 8.196, 22.673], [0.259, 8.192, 24.26], [7.329, 1.117, 14.087], [2.519, 8.189, 18.984], [0.262, 1.192, 24.261], [8.174, 9.944, 23.158], [-0.214, 8.388, 18.966], [5.406, 2.959, 20.619], [9.286, 1.193, 22.873], [3.887, 9.847, 19.376], [6.757, 8.192, 22.673], [7.717, 1.238, 18.966], [1.558, 9.944, 24.631], [2.649, 10.01, 20.957], [6.808, 6.447, 24.633], [5.138, 1.027, 19.021], [5.368, 9.98, 20.898], [3.89, 2.924, 19.238], [4.282, 2.689, 17.283], [7.95, 2.903, 21.011], [1.073, 8.159, 20.448], [1.336, 4.728, 20.587], [2.923, 6.448, 23.159], [5.509, 1.194, 24.261], [4.366, 9.944, 24.685], [6.804, 2.944, 24.63], [4.383, 8.437, 16.099], [6.702, 4.595, 20.533], [9.617, 6.442, 24.683], [1.506, 4.695, 22.675], [9.199, 4.796, 15.93], [8.173, 2.942, 23.159], [8.174, 6.443, 23.158], [4.364, 2.948, 24.686], [4.536, 6.812, 17.141], [7.731, 4.313, 18.837], [0.984, 10.023, 15.666], [9.284, 4.69, 22.874], [2.665, 2.912, 21.025], [2.924, 2.947, 23.158], [6.756, 1.194, 22.674], [0.121, 3.06, 20.603], [5.509, 4.696, 24.262], [1.248, 1.232, 20.549], [6.754, 4.696, 22.675], [2.586, 1.281, 18.998], [1.506, 1.197, 22.674], [9.285, 8.194, 22.871], [6.61, 8.328, 20.62], [5.275, 5.172, 19.206], [2.641, 4.631, 18.97], [6.471, 1.172, 20.591], [-0.102, 4.125, 18.15], [4.035, 8.196, 22.872], [9.616, 9.942, 24.685], [9.278, 9.984, 19.267], [2.845, 6.358, 20.98], [3.66, 6.465, 19.06], [7.416, 6.47, 20.953], [4.977, 7.967, 19.555], [1.265, 8.812, 14.845], [3.746, 10.014, 17.162], [8.658, 9.868, 17.063], [0.534, 3.066, 15.908], [8.844, 2.605, 16.964], [0.155, 5.698, 13.366], [6.011, 5.761, 14.689], [7.683, 7.47, 16.618], [4.397, 3.874, 14.339], [5.818, 4.183, 14.38], [3.327, 3.071, 12.129], [6.21, 9.494, 16.835], [6.809, 3.894, 13.259], [8.626, 2.976, 14.349], [6.24, 1.433, 17.005], [-0.116, 1.163, 18.913], [0.04, 7.812, 14.87], [0.12, 10.022, 20.859], [2.544, 8.078, 15.257], [2.25, 1.404, 16.513], [6.65, 5.492, 17.149], [9.947, 3.732, 16.744], [7.564, 8.838, 17.232]]}, "notes_on_the_results": {"known_limit": "Where our DFT code holds a lanthanide's 4f shell in the core, it uses pslibrary's PAW files with an added f projector. That projector was set by agreement with VASP, so a repeat in VASP isn't wholly independent. "}, "run_times": ["melt and quench of 2 cells with the learned potential PET-MAD, 64 runs (168 atoms): 2,090 to 5,038 s each on 4 vCPUs (AMD EPYC, Intel Xeon).", "r²SCAN relaxation in our DFT code, 128 runs (168 atoms): 156 to 801 s each on 16 vCPUs (AMD EPYC, Intel Xeon).", "HSE06 single point in our DFT code, 4 runs (168 atoms): 459 to 855 s each on 16 vCPUs (AMD EPYC, Intel Xeon)."]}